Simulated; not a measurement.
{"formula": "CuZrTiO5", "space_group": "P2_12_12_1", "property": "magnetic ground state among collinear orders", "method": {"name": "r²SCAN", "program": "dft", "known_error": "On insulators without a U in our tests, it told rightly whether a magnet has a net moment or is an antiferromagnet in 124 of 135, missed measured ordered moments by 0.4 μB on average, and gave an order to 9 of 22 that really have none. Its competing phases and elements may have used one too. Put on one zero, their energies agreed within 0.13 meV per atom in nine of ten, but about one magnetic run in fifty ended in another state."}, "notes": ["The moments are spins alone, and a site's is that within a sphere whose radius is about 0.4 of its atom's shortest bond.", "A label such as O4 counts that element's sites, in the structure's order."], "caution": "Some of these results are doubtful; see the notes after them.", "structure": {"cell": {"a": 3.591, "b": 6.725, "c": 14.679}, "sites": [["Cu", "4a", 0.0011, 0.0911, 0.2544], ["Zr", "4a", 0.0859, 0.1691, 0.9037], ["Ti", "4a", 0.1048, 0.6509, 0.9249], ["O", "4a", 0.0803, 0.3363, 0.1899], ["O", "4a", 0.0904, 0.3835, 0.016], ["O", "4a", 0.1047, 0.8488, 0.0376], ["O", "4a", 0.1152, 0.447, 0.8401], ["O", "4a", 0.1188, 0.8714, 0.851]], "relaxed_in": "r²SCAN", "starting_structure": "a measured one from the Crystallography Open Database"}, "values": {"magnetic_order": "antiferromagnetic", "kind_of_order_is_decided_in_this_method": true, "net_moment_μB_per_formula_unit": 0.0, "site_moments_μB": {"Cu": [0.63, -0.63], "O4": [0.05, -0.05], "O5": [0.06, -0.06]}, "list_of_orders": [{"order": "the ground state's order (spins opposed in all of the Cu–Cu pairs at 3.35 Å, none at 3.60 Å and none at 7.67 Å)", "energy_meV_per_magnetic_atom": -19.2}, {"order": "spins opposed in all of the Cu–Cu pairs at 3.35 Å, none at 3.60 Å and half at 7.67 Å", "energy_meV_per_magnetic_atom": -19.2}, {"order": "spins opposed in all of the Cu–Cu pairs at 3.35 Å, none at 3.60 Å and all at 7.67 Å", "energy_meV_per_magnetic_atom": -19.1}, {"order": "spins opposed in all of the Cu–Cu pairs at 3.35 Å, all at 3.60 Å and half at 7.67 Å", "energy_meV_per_magnetic_atom": -19.0}, {"order": "parallel spins", "energy_meV_per_magnetic_atom": 0}]}, "ground_state": {"method": "r²SCAN", "program": "dft", "energy_above_hull_meV_per_atom": 28}, "notes_on_the_results": {"notes": ["By their coarse meshes of k-points, the list's energies can be several meV off.", "Spins are opposed in all of the Cu–Cu pairs at 3.37 Å and in none at 3.59 Å. The spins form (010) layers 1.2 to 2.1 Å apart, two up and two down.", "This is the lowest state found from 16 collinear starts. The list's distances and energies, per Cu, are from rougher runs with fewer k-points, on the structure relaxed from parallel spins. With the two compared states relaxed and with the full k-points, this state lies 20 meV per Cu below parallel spins. The list leaves out further states, from −9.9 up.", "Without a U, the gap in r²SCAN of a compound with moments on an open d shell can be several times too narrow."]}}